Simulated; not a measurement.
{"formula": "CaPt3O6", "space_group": "Cmmm", "property": "band gap under pressure", "method": {"name": "r²SCAN, from cells of slightly less and more volume with the shape and atoms relaxed, at 0 K", "program": "dft", "known_error": "In our tests of r²SCAN on nine mostly stiff crystals without moments, the gap's dE/d ln V was on average 1.0 eV from the measured one and its dE/dP 7 meV per GPa, though a soft crystal's error per GPa can be many times that."}, "notes": ["The slopes leave out spin–orbit coupling, which can change them."], "caution": "The crystal's structure or ground state is in some doubt; see the notes after the results.", "values": {"gap_slope_with_pressure_meV_per_GPa": 13.9, "gap_slope_with_log_volume_eV": -2.87, "least_direct_gap_slope_with_log_volume_eV": -2.87, "hydrostatic_bulk_modulus_GPa": 206}, "structure": {"cell": {"a": 7.228, "b": 10.181, "c": 3.228}, "sites": [["Ca", "2a", 0, 0, 0], ["Pt", "2b", 0.5, 0, 0], ["Pt", "4f", 0.25, 0.25, 0.5], ["O", "4j", 0, 0.1625, 0.5], ["O", "8p", 0.2059, 0.3699, 0]], "relaxed_in": "r²SCAN", "starting_structure": "a calculated one, made by putting other elements into a structure from the Materials Project or the Crystallography Open Database and relaxing it with the learned potential PET-OMat"}, "ground_state": {"method": "r²SCAN", "program": "dft", "energy_above_hull_meV_per_atom": 0, "band_gap_eV": 0.31, "band_gap_with_spin_orbit_eV": 0.27, "magnetic_order": "none"}, "notes_on_the_results": {"notes": ["With 1% less and more volume (steps of 0.01 in ln V), and the shape and atoms relaxed, the pressure changes by +2.11 and −2.01 GPa, which is a bulk modulus of 206 GPa. Each 1% of volume changes a by 0.28%, b by 0.30% and c by 0.43%.", "The r²SCAN gap changes by +29 meV when squeezed and by −28 meV when stretched, so dE/d ln V is −2.87 eV and dE/dP is 13.9 meV per GPa.", "The gap stays direct, so the least direct gap has nearly the same slope.", "The remaining notes are on the crystal's structure and ground state.", "In r²SCAN, a gap as narrow as this crystal's is often half the real one, or less."]}, "run_times": {"this_property": ["r²SCAN relaxation in a fixed cell, 6 runs (10 atoms, 300 k-points): from 6 s (2 steps) to 10 s (4 steps) on 16 vCPUs (AMD EPYC), summing to 48 s.", "r²SCAN single point with band energies, 3 runs (10 atoms, 180 k-points, bands at 47 k-points): 15 to 16 s each on 4 vCPUs (AMD EPYC), summing to 46 s.", "Together these used 16 vCPU-minutes."]}}